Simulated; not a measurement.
{"formula": "Li3LaPu2S6", "space_group": "C2/m", "property": "refractive index and optical absorption", "method": {"name": "r²SCAN by independent particles, moved to HSE06's gap, without excitons, local fields, phonons or spin–orbit coupling", "program": "dft", "known_error": "We have no test on magnets, and in our tests on 54 other crystals with direct gaps over 1.2 eV, it missed the refractive index measured below the gap by 3% on average."}, "notes": ["Spin–orbit coupling, which is left out, splits a partly filled f shell, and may change the gap and this spectrum markedly.", "The onsets share the error of HSE06's gap. We have no test on such magnets, and in our tests on four magnetic dioxides of actinides HSE06 missed the measured gap by 0.3 eV on average.", "The remaining notes are on the crystal's structure and ground state.", "A partly filled 5f shell has several states in r²SCAN, and a calculation can end in one that is up to 0.1 eV per atom above the lowest, with another gap and another ranking of the magnetic orders.", "r²SCAN puts the filled 5f levels of plutonium too high and the empty ones too low, so the real gap may be much wider than r²SCAN's.", "With spin–orbit coupling a gap in r²SCAN is usually too narrow, so it needn't be nearer the real one than the gap without.", "r²SCAN can choose the wrong magnetic order, or give one to a crystal that really has none."], "caution": "The crystal's structure or ground state is in some doubt; see the notes after the results.", "structure": {"cell": {"a": 7.04, "b": 12.237, "c": 6.587, "beta": 110.48}, "sites": [["Li", "2a", 0, 0, 0], ["Li", "4g", 0, 0.3233, 0], ["La", "2d", 0, 0.5, 0.5], ["Pu", "4h", 0, 0.166, 0.5], ["S", "4i", 0.2411, 0, 0.7542], ["S", "8j", 0.2464, 0.1709, 0.2469]], "relaxed_in": "r²SCAN", "starting_structure": "a calculated one from the Alexandria database"}, "values": {"refractive_index_at_long_wavelengths": 2.32, "electronic_permittivity": 5.36, "refractive_index_at_589_nm": 2.46, "refractive_index_at_589_nm_by_polarisation": {"perpendicular to the ab plane": 2.28, "along a": 2.52, "along b": 2.56}, "birefringence_at_long_wavelengths": 0.204, "birefringence_at_589_nm": 0.284, "abbe_number": null, "onset_of_direct_absorption_at_1_per_μm_eV": 2.54, "onset_above_band_gap_eV": 0.09, "onset_of_direct_absorption_at_10_per_μm_eV": 3.26, "direct_absorption_at_589_nm_per_μm": 0, "efficiency_of_an_ideal_solar_cell_0.5_μm_thick_by_direct_absorption_percent": 11.0}, "ground_state": {"method": "r²SCAN", "program": "dft", "energy_above_hull_meV_per_atom": 30, "magnetic_order": "antiferromagnetic"}, "notes_on_the_results": {"notes": ["Every transition is moved up by 1.63 eV, which makes the least direct gap 2.53 eV, as in HSE06. The band gap in HSE06 is 2.45 eV, and without phonons nothing is absorbed between the two.", "The transition across r²SCAN's least direct gap is forbidden or nearly so: its Kane energy 2|p|²/m is under 0.01 eV. No transition at that point up to 3.0 eV higher has a mean Kane energy of 1 eV.", "The polarisations' onsets lie close together: their spread, from where one reaches 1 per μm to where all do, is 0.04 eV.", "Up to 10 eV, the mean ε₂, smoothed by 0.1 eV, has peaks of 3.3 at 4.6 eV, 5.9 at 6.2 eV and 9.1 at 8.8 eV.", "The mean index rises by 0.2199 from 656 to 486 nm, for an Abbe number of 6.6, which doesn't count, since the crystal absorbs at or near those wavelengths.", "Sunlight (AM1.5G) offers 6.9 mA/cm² above the band gap of 2.45 eV, of which a film 500 nm thick on a mirror, with no reflection at its front, absorbs 5.6 by direct transitions. With only the radiative loss of a perfect absorber with that gap, a film's efficiency would be 11.0%. That is as uncertain as the absorption near the edge.", "The shift exceeds the gap that it corrects, so the strength of the absorption near the edge is uncertain. Where that absorption is strong, the index is uncertain too, even at long wavelengths. In a magnet one shift for all transitions is crude, and those within an ion's own shell, which colour many such crystals, are missing. Its magnetic order, with its orbitals, has less symmetry than the given structure, and so adds to any difference between polarisations. Domains, or warmth, would average that part out. With Pu, spin–orbit coupling could lower the edge by anything from almost nothing to about 1.2 eV, and no value from this spectrum is corrected for that. If p, d or f levels of Pu form a band edge, spin–orbit coupling mixes them, which can brighten a weak or forbidden transition, though not one that parity forbids. r²SCAN misplaces the f levels of La and Pu, so the transitions from or to them are unreliable.", "The remaining notes are on the crystal's structure and ground state.", "The ground state's moments on plutonium are the spins alone, without the orbital moments that spin–orbit coupling brings. The real moments on plutonium, and their order, may be quite different, or they may vanish.", "In its magnetic order, a distortion shifts atoms by up to 0.01 Å, which is averaged out in the structure that is given.", "The ground state's band edges weren't searched for again with spin–orbit coupling, so its gap with that may be too wide."]}, "run_times": {"this_property": ["HSE06 single point with band energies, with its SCF unconverged, 2 runs (48 atoms, 9 k-points, bands at 7 k-points, spin-polarised): 8.2 to 13 min each on 32 vCPUs (Intel Xeon).", "PBEsol+U single point, with its SCF unconverged, 2 runs (48 atoms, 4 k-points, spin-polarised): 8.0 to 8.6 min each on 4 vCPUs (Intel Xeon).", "PBEsol+U single point (48 atoms, 4 k-points, spin-polarised): 4.5 min on 16 vCPUs (Intel Xeon).", "PBEsol+U single point (48 atoms, 4 k-points, spin-polarised): 77 s on 4 vCPUs (Intel Xeon).", "PBEsol+U search for the lowest filling of the orbitals (48 atoms, 4 k-points, spin-polarised, light settings): 2.0 min on 16 vCPUs (AMD EPYC).", "HSE06 single point with band energies (48 atoms, 9 k-points, bands at 7 k-points, spin-polarised): 56 min on 32 vCPUs (Intel Xeon).", "r²SCAN single point with independent-particle optics, with its SCF unconverged, 2 runs (48 atoms, 48 k-points, spin-polarised): 17 min (342 empty bands) and 22 min (1 k-point for the optics, 212 empty bands) on 16 vCPUs (Intel Xeon).", "r²SCAN single point with independent-particle optics, 2 runs (48 atoms, 48 k-points, spin-polarised): 24 min (1 k-point for the optics, 212 empty bands) and 2.2 h (342 empty bands, k·p interpolation between the k-points) on 32 vCPUs (Intel Xeon).", "Together these used 138 vCPU-hours."]}}